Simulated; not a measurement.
{"material": "PtSSe on WTeS", "family": "stacked monolayers of transition-metal dichalcogenides", "design": {"first": "WTeS", "second": "PtSSe"}, "what": "The band offsets of one monolayer on another. The barrier for an electron is the second sheet's conduction edge less the first's, and for a hole the first's valence edge less the second's. Where a sheet's two faces are of different elements, the one named last faces the other sheet. A polar sheet's free structure may be given either way up. No sheet's stability was tested. Structures are Cartesian, in Å.", "method": "Each free sheet is relaxed in r²SCAN+rVV10 within its structure type, after a rough relaxation in PBEsol. Its band edges against the vacuum are HSE06's, with r²SCAN's shift by spin–orbit coupling. A slightly strained common cell, relaxed in r²SCAN+rVV10, adds the dipole that joining makes. It stands for a twisted or incommensurate stack, on which the spacing and binding depend. The sheets' mixing of states and screening of each other are left out, as are excitons, and an alloy is one ordered cell. All is in VASP, without spin polarisation.", "check_against_measurements": {"summary": "Five measured barriers for electrons, all between dichalcogenides of Mo, W or Pt, were missed by 0.07 eV on average, and the difference between two that share a sheet by 0.13 eV, against 0.29 for predicting no change. Three are differences of excitons' energies that neglect their binding, so are probably too small (Baranowski 2017, Catanzaro 2023, Zhao 2024), one is converted from a valence offset (Li 2021, with Goryca 2019's gaps), and the only one from tunnelling spectra was missed by 0.26 eV (Zhang 2025). No polar sheet, no sheet of Zr, Hf or Pd, and no gap or binding energy was checked.", "properties": {"barrier for electrons": {"bar": "missed, with only five measured junctions and four independent changes, where it asks for six of each (their error in a change was 0.13 eV, against 0.29 for predicting none)", "least_change_taken_as_resolved": "0.3 eV"}}, "failed": {"barrier for holes": "an error in a change of 1.12 eV, against a bar of 0.35 and 1.07 for predicting no change, mostly through three doubtful measurements among nine"}}, "caution": "Some of these results are doubtful; see the notes after them.", "first": {"name": "WTeS", "formula": "WTeS", "structure_type": "trigonal prisms, like MoS₂", "edges_against_the_facing_vacuum_eV": {"r2SCAN": {"valence": -5.868, "conduction": -4.512}, "HSE06": {"valence": -6.12, "conduction": -4.383}, "HSE06_with_spin_orbit_shift": {"valence": -6.078, "conduction": -4.428}}, "edges_in_this_cell's_zone": ["0.06 Å⁻¹ from Γ", "K"], "gap_eV": 1.649, "least_direct_gap_eV": 1.746, "vacuum_rise_from_far_to_facing_side_eV": 1.481, "before_relaxing": {"symbols": ["S", "W", "Te"], "cell": [[3.1702, 0.0, 0.0], [-1.5851, 2.745474, 0.0], [0.0, 0.0, 17.635568]], "positions": [[0.0, 1.830316, 7.0], [0.0, 0.0, 8.583144], [0.0, 1.830316, 10.635568]]}, "relaxed": {"symbols": ["S", "W", "Te"], "cell": [[3.349885, 0.0, 0.0], [-1.674943, 2.901086, 0.0], [0.0, 0.0, 17.371237]], "positions": [[-0.0, 1.934057, 7.0], [-0.0, 0.0, 8.476005], [-0.0, 1.934057, 10.371237]]}}, "second": {"name": "PtSSe", "formula": "PtSeS", "structure_type": "octahedra, like CdI₂", "edges_against_the_facing_vacuum_eV": {"r2SCAN": {"valence": -5.9, "conduction": -4.115}, "HSE06": {"valence": -6.179, "conduction": -3.911}, "HSE06_with_spin_orbit_shift": {"valence": -6.042, "conduction": -3.931}}, "edges_in_this_cell's_zone": ["Γ", "0.45 Å⁻¹ from Γ"], "gap_eV": 2.111, "least_direct_gap_eV": 2.29, "vacuum_rise_from_far_to_facing_side_eV": -0.744, "before_relaxing": {"symbols": ["S", "Pt", "Se"], "cell": [[3.4463, 0.0, 0.0], [-1.72315, 2.984583, 0.0], [0.0, 0.0, 16.970596]], "positions": [[-0.0, 1.989722, 7.0], [0.0, 0.0, 8.359818], [1.72315, 0.994861, 9.970596]]}, "relaxed": {"symbols": ["S", "Pt", "Se"], "cell": [[3.606292, 0.0, 0.0], [-1.803146, 3.12314, 0.0], [0.0, 0.0, 16.576884]], "positions": [[-0.0, 2.082093, 7.0], [-0.0, 0.0, 8.224162], [1.803146, 1.041047, 9.576884]]}}, "alignment": "type I, with both carriers lowest in WTeS", "barriers_from_first_into_second_eV": {"electron": 0.432, "hole": 0.03}, "stack": {"principal_strains": [[0.0173, 0.0173], [-0.0164, -0.0164]], "spacing_A": 3.418, "rigid_binding_meV_per_A2": 16.27, "rise_of_second_sheet_by_the_dipole_eV": -0.066, "before_relaxing": {"symbols": ["S", "W", "Te", "S", "W", "Te", "S", "W", "Te", "S", "W", "Te", "S", "W", "Te", "S", "W", "Te", "S", "W", "Te", "S", "W", "Te", "S", "W", "Te", "S", "W", "Te", "S", "W", "Te", "S", "W", "Te", "S", "W", "Te", "S", "Pt", "Se", "S", "Pt", "Se", "S", "Pt", "Se", "S", "Pt", "Se", "S", "Pt", "Se", "S", "Pt", "Se", "S", "Pt", "Se", "S", "Pt", "Se", "S", "Pt", "Se", "S", "Pt", "Se", "S", "Pt", "Se", "S", "Pt", "Se"], "cell": [[12.28712, 0.0, 0.0], [-6.143561, 10.640957, 0.0], [0.0, 0.0, 23.287121]], "positions": [[-1.417746, 8.458196, 10.371237], [-2.835491, 9.822421, 8.895232], [-1.417746, 8.458196, 7.0], [1.890325, 7.639661, 10.371237], [0.47258, 9.003886, 8.895232], [1.890325, 7.639661, 7.0], [5.198395, 6.821126, 10.371237], [3.780651, 8.185351, 8.895232], [5.198395, 6.821126, 7.0], [8.506466, 6.002591, 10.371237], [7.088722, 7.366816, 8.895232], [8.506466, 6.002591, 7.0], [-0.472583, 5.184056, 10.371237], [-1.890327, 6.548281, 8.895232], [-0.472583, 5.184056, 7.0], [2.835488, 4.365521, 10.371237], [1.417744, 5.729746, 8.895232], [2.835488, 4.365521, 7.0], [6.143559, 3.546986, 10.371237], [4.725815, 4.911211, 8.895232], [6.143559, 3.546986, 7.0], [9.45163, 2.72845, 10.371237], [8.033885, 4.092676, 8.895232], [9.45163, 2.72845, 7.0], [0.472581, 1.909915, 10.371237], [-0.945164, 3.27414, 8.895232], [0.472581, 1.909915, 7.0], [3.780652, 1.09138, 10.371237], [2.362907, 2.455605, 8.895232], [3.780652, 1.09138, 7.0], [7.088722, 0.272845, 10.371237], [5.670978, 1.63707, 8.895232], [7.088722, 0.272845, 7.0], [4.253232, 10.095266, 10.371237], [8.979049, 0.818535, 8.895232], [4.253232, 10.095266, 7.0], [-4.725817, 9.276731, 10.371237], [0.0, 0.0, 8.895232], [-4.725817, 9.276731, 7.0], [8.501413, 0.17, 16.287121], [9.52534, 1.943493, 15.062959], [7.477486, 1.943492, 13.710237], [5.429633, 5.490479, 16.287121], [6.453559, 7.263971, 15.062959], [4.405705, 7.263971, 13.710237], [5.429633, 1.943493, 16.287121], [6.453559, 3.716986, 15.062959], [4.405706, 3.716985, 13.710237], [-0.713928, 9.037464, 16.287121], [6.45356, 0.17, 15.062959], [4.405706, 0.17, 13.710237], [2.357852, 7.263971, 16.287121], [3.381779, 9.037464, 15.062959], [1.333925, 9.037464, 13.710237], [2.357853, 3.716986, 16.287121], [3.381779, 5.490478, 15.062959], [1.333926, 5.490478, 13.710237], [2.357853, 0.17, 16.287121], [3.38178, 1.943493, 15.062959], [1.333926, 1.943492, 13.710237], [-0.713927, 5.490479, 16.287121], [0.309999, 7.263971, 15.062959], [-1.737855, 7.263971, 13.710237], [-0.713927, 1.943493, 16.287121], [0.309999, 3.716986, 15.062959], [-1.737854, 3.716985, 13.710237], [5.429632, 9.037464, 16.287121], [0.31, 0.17, 15.062959], [10.549266, 0.17, 13.710237], [-3.785707, 7.263971, 16.287121], [-2.761781, 9.037464, 15.062959], [-4.809635, 9.037464, 13.710237], [8.501413, 3.716986, 16.287121], [-2.761781, 5.490478, 15.062959], [7.477486, 5.490478, 13.710237]]}, "relaxed": {"symbols": ["S", "W", "Te", "S", "W", "Te", "S", "W", "Te", "S", "W", "Te", "S", "W", "Te", "S", "W", "Te", "S", "W", "Te", "S", "W", "Te", "S", "W", "Te", "S", "W", "Te", "S", "W", "Te", "S", "W", "Te", "S", "W", "Te", "S", "Pt", "Se", "S", "Pt", "Se", "S", "Pt", "Se", "S", "Pt", "Se", "S", "Pt", "Se", "S", "Pt", "Se", "S", "Pt", "Se", "S", "Pt", "Se", "S", "Pt", "Se", "S", "Pt", "Se", "S", "Pt", "Se", "S", "Pt", "Se"], "cell": [[12.28712, 0.0, 0.0], [-6.143561, 10.640957, 0.0], [0.0, 0.0, 23.385522]], "positions": [[-1.415702, 8.461691, 10.327678], [-2.834429, 9.823421, 8.870483], [-1.417707, 8.458079, 7.001192], [1.891082, 7.636217, 10.330174], [0.473539, 9.003984, 8.872593], [1.890431, 7.639945, 7.001382], [5.202835, 6.818499, 10.323093], [3.78065, 8.184075, 8.870715], [5.19859, 6.821263, 7.000377], [8.511143, 6.005379, 10.326442], [7.089455, 7.366246, 8.870243], [8.506454, 6.002766, 7.000983], [-0.473228, 5.185253, 10.331402], [-1.889213, 6.549161, 8.872106], [-0.472318, 5.184211, 7.001487], [2.833749, 4.365579, 10.330329], [1.417561, 5.72948, 8.872423], [2.835607, 4.365495, 7.001316], [6.144945, 3.547438, 10.333665], [4.726267, 4.909763, 8.872606], [6.14364, 3.546991, 7.001527], [9.450386, 2.726814, 10.32948], [8.033684, 4.09267, 8.873176], [9.451715, 2.728524, 7.001037], [0.467621, 1.910041, 10.322875], [-0.946186, 3.274857, 8.871518], [0.472817, 1.909658, 7.000674], [3.777961, 1.095629, 10.325994], [2.362466, 2.455995, 8.871418], [3.780796, 1.091221, 7.000693], [7.088323, 0.271327, 10.330608], [5.671609, 1.637725, 8.87339], [7.088946, 0.272871, 7.001454], [4.252318, 10.090304, 10.321111], [8.978463, 0.818748, 8.872022], [4.253635, 10.095544, 7.000539], [-4.724894, 9.27905, 10.31612], [-0.000764, 0.000257, 8.871241], [-4.725863, 9.276754, 7.0], [8.499983, 0.170941, 16.385376], [9.525224, 1.944441, 15.134005], [7.477879, 1.945095, 13.741004], [5.427755, 5.489543, 16.385255], [6.452858, 7.263094, 15.135249], [4.40207, 7.266841, 13.746725], [5.430034, 1.942878, 16.385522], [6.453335, 3.717014, 15.133698], [4.407177, 3.715697, 13.741495], [-0.713266, 9.03751, 16.384472], [6.453673, 0.17015, 15.132304], [4.408292, 0.167077, 13.744117], [2.357595, 7.263753, 16.384095], [3.381282, 9.037711, 15.134181], [1.332853, 9.039222, 13.741738], [2.358329, 3.716378, 16.384355], [3.380487, 5.490458, 15.131769], [1.334262, 5.490873, 13.740298], [2.357292, 0.169708, 16.384919], [3.382187, 1.943305, 15.134052], [1.339815, 1.944263, 13.746988], [-0.715596, 5.490434, 16.384219], [0.310282, 7.263675, 15.132117], [-1.738646, 7.260497, 13.743348], [-0.714354, 1.943678, 16.384617], [0.31017, 3.718083, 15.132895], [-1.736441, 3.716823, 13.741962], [5.42942, 9.037504, 16.384641], [0.309666, 0.171124, 15.134455], [10.549278, 0.174995, 13.748402], [-3.786395, 7.263102, 16.38464], [-2.76047, 9.037038, 15.134718], [-4.809892, 9.034339, 13.75252], [8.500682, 3.716957, 16.385241], [-2.762055, 5.490916, 15.132002], [7.473378, 5.487492, 13.743799]]}}, "notes_on_the_results": {"warnings": ["One barrier is too near zero for this method to settle the type of alignment."]}, "run_times": ["r²SCAN+rVV10 relaxation of a free sheet in VASP, on 10×10 k-points (3 atoms): 247 s on 16 vCPUs (Intel Xeon).", "r²SCAN and HSE06 bands of a free sheet in VASP, on 18×18 k-points, 2 runs (3 atoms): 274 to 421 s each on 16 vCPUs (AMD EPYC).", "r²SCAN bands of a free sheet with spin–orbit coupling in VASP, on 36×36 k-points, 2 runs (3 atoms): 374 to 406 s each on 16 vCPUs (Intel Xeon).", "r²SCAN+rVV10 relaxation of a free sheet in VASP, on 9×9 k-points (3 atoms): 334 s on 16 vCPUs (Intel Xeon).", "r²SCAN+rVV10 search for the stack's spacing in VASP, on 2×2 k-points (75 atoms): 1,648 s on 60 vCPUs (Intel Xeon).", "r²SCAN+rVV10 relaxation of the stack in VASP, on 2×2 k-points (75 atoms): 725 s on 60 vCPUs (Intel Xeon).", "r²SCAN+rVV10 energy and dipole of the stack in VASP, on 2×2 k-points (75 atoms): 508 s on 60 vCPUs (Intel Xeon).", "r²SCAN+rVV10 energy and dipole of the stack's lower sheet in VASP, on 2×2 k-points (39 atoms): 503 s on 60 vCPUs (Intel Xeon).", "r²SCAN+rVV10 energy and dipole of the stack's upper sheet in VASP, on 2×2 k-points (36 atoms): 134 s on 60 vCPUs (Intel Xeon)."]}